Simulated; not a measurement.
{"formula": "Rb3Ce2PaTe6", "space_group": "C2/m", "property": "magnetic ground state among collinear orders", "method": {"name": "r²SCAN+rVV10", "program": "dft", "known_error": "On compounds of Ce, Yb and the actinides in our tests, it told rightly whether a magnet has a net moment or is an antiferromagnet in 29 of 41, and gave moments to 30 of 43 that have no magnetic order. Its competing phases and elements may have used any of our builds. Put on one zero, their energies agreed within 0.13 meV per atom in nine of ten, but about one magnetic run in fifty ended in another state."}, "notes": ["The moments are spins alone, and a site's is that within a sphere whose radius is about 0.4 of its atom's shortest bond.", "The values with spin–orbit coupling rest on a further run, with no atom moved and the spins started along c. All the others leave it out. A small change in Ce's spin doesn't show that the coupling matters little.", "The polarisation is averaged over about 0.1 eV.", "Few compounds of Pa have been made, so a missing competing phase is likelier than usual.", "r²SCAN leaves the 4f electron of trivalent Ce at the Fermi level, which can make an insulator a metal. A partly filled 4f shell has several states in r²SCAN, and a calculation can end in one that is up to 0.1 eV per atom above the lowest.", "A partly filled 5f shell has several states in r²SCAN, and a calculation can end in one that is up to 0.1 eV per atom above the lowest, with another gap and another ranking of the magnetic orders. In our tests, r²SCAN's volumes for metals with moments on uranium, plutonium or americium ran from 6% too small to 15% too large.", "r²SCAN+rVV10 can give a metal moments that are too large, or that the real one lacks, and can choose the wrong order.", "The moment on Ce is the spin alone, without the orbital moment, which opposes the spin and is usually larger."], "caution": "Some of these results are doubtful; see the notes after them.", "structure": {"cell": {"a": 8.043, "b": 13.932, "c": 8.85, "beta": 107.62}, "sites": [["Rb", "2a", 0, 0, 0], ["Rb", "4g", 0, 0.3311, 0], ["Ce", "4h", 0, 0.1659, 0.5], ["Pa", "2d", 0, 0.5, 0.5], ["Te", "4i", 0.2435, 0, 0.7095], ["Te", "8j", 0.2327, 0.3363, 0.7082]], "relaxed_in": "r²SCAN+rVV10", "starting_structure": "a calculated one from the Alexandria database"}, "values": {"magnetic_order": "ferromagnetic", "kind_of_order_is_decided_in_this_method": false, "net_moment_μB_per_formula_unit": 4.0, "magnetisation_T": 0.099, "site_moments_μB": {"Ce": 1.15, "Pa": 1.46}, "spin_polarisation_at_fermi_level_percent": 100, "whole_band_gap_of_the_insulating_spin_eV": 2.08, "with_spin_orbit": {"sizes_of_spin_moments_μB": {"Ce": 1.15, "Pa": 1.31}, "net_spin_moment_μB_per_formula_unit": 3.88}, "without_it_on_the_same_k_points": {"sizes_of_spin_moments_μB": {"Ce": 1.16, "Pa": 1.47}, "net_spin_moment_μB_per_formula_unit": 4.0}, "list_of_orders": [{"order": "spins opposed in half of the Ce–Ce pairs at 4.60 Å, 1/4 at 4.66 Å, half of the Ce–Pa pairs at 4.68 Å and 3/4 at 8.85 Å", "energy_meV_per_magnetic_atom": -5.8}, {"order": "spins opposed in all of the Ce–Ce pairs at 4.60 Å, half at 4.66 Å, none of the Ce–Pa pairs at 4.68 Å and half at 8.85 Å", "energy_meV_per_magnetic_atom": -4.6}, {"order": "parallel spins", "energy_meV_per_magnetic_atom": 0}, {"order": "Ce opposed to Pa (spins opposed in none of the Ce–Ce pairs at 4.60 Å, none at 4.66 Å, all of the Ce–Pa pairs at 4.68 Å and all at 8.85 Å)", "energy_meV_per_magnetic_atom": 30}]}, "ground_state": {"method": "r²SCAN+rVV10", "program": "dft", "energy_above_hull_meV_per_atom": 11}, "notes_on_the_results": {"notes": ["By their coarse meshes of k-points, the list's energies can be several meV off.", "The moments on protactinium are the spins alone, without the orbital moment, which opposes the spin and is usually as large or larger. The real moments on protactinium, and their order, may be quite different, and in many such metals they vanish.", "The magnetic order is undecided, since an order that lay near or below parallel spins in rougher runs has no final run on this structure. The values are for the lowest that has one.", "This is the lowest state found from 13 collinear starts. The list's distances and energies, per Ce or Pa atom, are from rougher runs with fewer k-points, on the structure to which parallel spins first relaxed. With the two compared states relaxed and with the full k-points, the best other state (spins opposed in all of the Ce–Ce pairs at 4.60 Å, half at 4.66 Å, none of Ce–Pa at 4.68 Å and half at 8.85 Å) lies 6.4 meV per Ce or Pa atom higher. The list leaves out further states, from +0.6 up.", "Parallel spins gain 14.6 meV per Ce or Pa atom by a distortion that changes the crystal's symmetry, to which an opposed order led. Much of that gain may come from another filling of the f orbitals, and not from the atoms' moves.", "A distortion to a lower symmetry shifts atoms by up to 0.01 Å, which is averaged out in the structure that is given.", "Another order, which lay 5.8 meV per Ce or Pa atom below parallel spins in the rougher runs, has no final run on this state's structure. So their lead may be smaller.", "It is a half-metal, with its gap in the minority spin. DFT can miss strong correlation in the 5f bands of protactinium, so the real states at the Fermi level may be quite different."]}}